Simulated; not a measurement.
{"formula": "Rb2Pd(NO2)2Cl2", "space_group": "Cmce", "property": "lattice thermal conductivity", "of": {"temperature_K": 300}, "method": {"name": "harmonic phonons by finite displacements in r²SCAN", "program": "Our DFT code for the forces and phonopy 4.13 for the interpolation, with our own scripts for the force constants and sums", "known_error": "In our tests of r²SCAN, 11 of 136 crystals with a measured structure had an imaginary mode, and in 7 crystals whose lowest mode was at 20i to 73i cm⁻¹, VASP's lay within 9 cm⁻¹ of it."}, "notes": ["The remaining notes are on the crystal's structure and ground state.", "In our tests on compounds of Rh, Ir, Pd, Pt or Au with oxygen or a halogen, the gap in r²SCAN was typically 30 to 50% narrower than HSE06's, which may itself be too wide."], "caution": "Some of these results are doubtful; see the notes after them.", "values": {"conductivity_W_per_m_K": null}, "structure": {"cell": {"a": 15.186, "b": 7.646, "c": 7.745}, "sites": [["Rb", "8d", 0.3632, 0, 0], ["Pd", "4a", 0, 0, 0], ["N", "8d", 0.1332, 0, 0], ["Cl", "8f", 0, 0.2146, 0.2151], ["O", "16g", 0.1741, 0.104, 0.9075]], "relaxed_in": "r²SCAN", "starting_structure": "a measured one from the Crystallography Open Database"}, "ground_state": {"method": "r²SCAN", "program": "our DFT code", "energy_above_hull_meV_per_atom": 48, "magnetic_order": "none"}, "notes_on_the_results": {"notes": ["No conductivity was calculated, since the Boltzmann equation needs every phonon to be real.", "There are imaginary modes at 6 of the 6 wavevectors that were calculated. The lowest calculated mode is 46i cm⁻¹ at Γ. It has 100% of its kinetic energy on O. O moves furthest. So the crystal would distort at 0 K, unless zero-point motion prevents it. Heat can make such a structure stable, which harmonic phonons can't show."]}, "run_times": {"this_property": ["Our DFT code, r²SCAN single point (22 atoms, 48 k-points): 16 s on 4 vCPUs (AMD EPYC).", "Our DFT code, r²SCAN single point, 87 runs: from 10 s (22 atoms, 48 k-points) to 32 s (44 atoms, 24 k-points) on 16 vCPUs (AMD EPYC), summing to 32 min.", "Our DFT code, r²SCAN DFPT permittivity and Born charges with their ground state (22 atoms, 36 k-points, further k-points of its own for the field's response): 38 s on 16 vCPUs (AMD EPYC).", "phonopy, phonon spectrum and thermal properties from given force constants (22 atoms): 5 s on 4 vCPUs (AMD EPYC).", "phonopy, phonon density of states from given force constants (22 atoms): 3 s on 4 vCPUs (AMD EPYC).", "Together these used 8.7 vCPU-hours."]}}